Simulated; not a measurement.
{"formula": "Mg3Fe3(PO4)4", "space_group": "P1", "property": "band gap", "method": {"name": "HSE06, without phonons or spin–orbit coupling", "program": "dft", "known_error": "In our tests on 44 magnetic insulators of 3d metals, HSE06 missed the measured gap, mostly an edge of absorption, by 0.7 eV on average, and was usually too wide."}, "notes": ["The least direct gap is taken within one spin.", "Excitations within a partly filled d shell can absorb light far below this gap.", "Coordinates of k are in the reciprocal axes of the conventional cell.", "The remaining notes are on the crystal's structure and ground state.", "r²SCAN+U can choose the wrong magnetic order, or give one to a crystal that really has none."], "caution": "The crystal's structure or ground state is in some doubt; see the notes after the results.", "structure": {"cell": {"a": 5.141, "b": 7.62, "c": 8.31, "alpha": 90.2, "beta": 90.29, "gamma": 94.63}, "sites": [["Mg", "1a", 0, 0, 0], ["Mg", "1a", 0.0946, 0.1108, 0.6477], ["Mg", "1a", 0.503, 0.4981, 0.5016], ["Fe", "1a", 0.4134, 0.377, 0.1477], ["Fe", "1a", 0.5943, 0.6167, 0.8557], ["Fe", "1a", 0.9155, 0.8812, 0.3553], ["P", "1a", 0.0415, 0.6985, 0.6935], ["P", "1a", 0.4651, 0.7986, 0.1927], ["P", "1a", 0.5381, 0.1983, 0.8059], ["P", "1a", 0.9672, 0.2989, 0.3121], ["O", "1a", 0.0483, 0.2378, 0.1423], ["O", "1a", 0.0621, 0.8596, 0.5821], ["O", "1a", 0.1823, 0.4389, 0.3639], ["O", "1a", 0.2008, 0.8801, 0.1949], ["O", "1a", 0.3067, 0.6189, 0.6949], ["O", "1a", 0.3148, 0.0645, 0.8587], ["O", "1a", 0.4469, 0.2593, 0.6385], ["O", "1a", 0.4419, 0.6381, 0.0792], ["O", "1a", 0.5633, 0.3557, 0.9238], ["O", "1a", 0.5517, 0.7422, 0.363], ["O", "1a", 0.6812, 0.9345, 0.1361], ["O", "1a", 0.7001, 0.3762, 0.3096], ["O", "1a", 0.8011, 0.1165, 0.8016], ["O", "1a", 0.8254, 0.5621, 0.6365], ["O", "1a", 0.958, 0.7555, 0.8642], ["O", "1a", 0.9537, 0.1434, 0.4302]], "relaxed_in": "r²SCAN+U (U = 2.5 eV on Fe)", "starting_structure": "a calculated one from the Materials Project"}, "values": {"band_gap_eV": 3.93, "gap_type": "between opposite spins", "valence_top_at": "zone-boundary point k = (−0.5, 0.5, 0.5)", "conduction_bottom_at": "Γ", "least_direct_gap_eV": 3.95, "least_direct_gap_at": "Γ", "sizes_of_the_largest_moments_within_atomic_spheres_μB": {"Fe": 3.38}}, "ground_state": {"method": "r²SCAN+U", "program": "dft", "energy_above_hull_meV_per_atom": 7, "band_gap_eV": 3.29, "magnetic_order": "ferrimagnetic", "kind_of_order_is_decided_in_this_method": false}, "notes_on_the_results": {"notes": ["The valence top is in the minority spin, and the conduction bottom in the other.", "The remaining notes are on the crystal's structure and ground state.", "The magnetic order is undecided, since the lowest states are too close to rank with confidence."]}, "run_times": {"this_property": ["HSE06 single point with band energies (26 atoms, 18 k-points, bands at 6 k-points, spin-polarised): 1.8 min on 16 vCPUs (AMD EPYC)."]}}